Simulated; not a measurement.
{"property": "core-level binding energies and their shifts (XPS)", "surface": "hydroxylated monoclinic HfO₂(-111), with 2.3 terminal OH and 2.3 bridging OH per nm²", "species": "HNEt2 (diethylamine), adsorbed whole. Its N is bonded to 1 Hf of the surface. It donates 1 hydrogen bond.", "structure_from": "r²SCAN+rVV10 in our DFT code relaxed it, after a search with a learned potential. It's the lowest structure found in which the adsorbate stays whole, and its reactions, which may lead lower, weren't searched for. In that functional it lies at -1.53 eV from the clean slab and the free adsorbate.", "series": ["Core levels after adsorption of the secondary amines on hydroxylated monoclinic HfO₂(-111), with 2.3 terminal OH and 2.3 bridging OH per nm², changing the alkyl groups", "Core levels after adsorption of HNEt2 on hydroxylated crystalline oxides, changing the oxide", "Core levels after adsorption of HNEt2 on the metals, nitrides and oxides that meet in selective deposition, changing the surface", "Core levels after adsorption of HNEt2 on monoclinic HfO₂(-111), changing how the surface is ended"], "slab": "The slab was cut from the bulk crystal, with 3 trilayers, of which the lowest is held. Water was split on it, at places that were sought with the learned potential PET-MAD and ranked in r²SCAN+rVV10. Its back has the same ending, which is held too. Here its cell has 23 H, 78 O, 36 Hf, 4 C and N in all, on 1.31 nm², which makes 0.76 of the added species per nm². A terminal OH can lean over to bridge two Hf at almost no change of energy, so an adsorbate can move it. On the like face of ZrO₂ every OH is bridging.", "definition": "A binding energy is the energy that takes one electron out of that atom's core shell, with the other electrons relaxed and the nuclei held, as in the main line of an X-ray photoelectron spectrum (XPS). It counts from the clean face's vacuum level, with the substrate's own lines held where they are on the clean face, as spectra are aligned in practice. A measured spectrum counts from the sample's Fermi level, and so lies several eV lower, so it's the distances between the lines here, the substrate's included, that compare with one. A shift is this line less the other, so that a positive one is a higher binding energy. Its initial-state part is the change in the depth of the shell's Kohn–Sham level without a hole, and its final-state part is the rest, which is negative where the hole is better screened. Satellites, multiplets and vibrations are left out.", "method": "Plane-wave PAW DFT in VASP 6.6.1, in r²SCAN, HSE06 and PBEsol, all on that one structure, with a cutoff of 450 eV, real-space projectors, Gaussian smearing of 0.05 eV, the Γ point, and the Coulomb kernel cut off across the vacuum. The PAW files are H, O, Hf_sv_GW, C and N_GW. Each energy is the difference of two self-consistent total energies, with and without the hole (ΔSCF). The hole is spherical and has no spin, and the rest of the core is frozen. The runs have no spin. The electron leaves the slab. Our own classical correction turns the thin slab, with a hole in every cell, into a thick solid with one hole. It treats the hole as a charge in a layered dielectric (after Komsa and Pasquarello, Phys. Rev. Lett. 110, 095505, 2013), whose permittivity is the slab's own answer to a field in r²SCAN. With a hole the bands' fillings are held, with few or no empty bands, so VASP's warnings of too few bands and of their order are expected. The energy is minimised until a step gains under 3 meV, or for at most 16 steps (twice, if those still gain over 30), in PBEsol from the ground state's orbitals, and then in each other functional from the last one's. That aims at the state which grows out of the ground state, though where the hole pulls an empty level down, electrons can drift into it. Charges are Bader's, from critic2, and count the hole's own. They're only a rough guide to a shift, since a hole makes its atom's basin swell, and the border between two atoms of one element moves easily. So a species' gain of Bader electrons overstates what the hole draws from the slab, most of all where its atom is bonded to the surface. A bond here is a distance within about 0.4 Å of the sum of two covalent radii.", "scale": "The calculation gives only differences, so each functional is made to match one measured line of each element, which no shift depends on: N 1s at 405.52 eV in NH3 gas (as given by Jana and Herbert, 2023); C 1s at 290.84 eV in CH4 gas (as given by Wang and Chong, 2025); Hf 4f7/2 at 14.2 eV from the Fermi level in hafnium (as given by the X-Ray Data Booklet), with HSE06 made to match r²SCAN on HfCl4 gas instead; O 1s at 539.9 eV in H2O gas (as given by Ozaki et al., 2016). ", "known_errors": "Our lab check was on OH, water and small molecules on oxides, half of them on TiO₂. r²SCAN missed 14 measured shifts between two lines of one element in one sample by 0.30 eV on average, or 11% of their mean size (HSE06 by 0.31 eV and PBEsol by 0.29 eV), and by 1.1 at most, and had the right sign in 14 of the 14 of 0.2 eV or more. It missed 4 distances between lines of unlike elements by 0.34 eV on average, or 0.16% (HSE06 by 0.26 eV and PBEsol by 0.53 eV), and by 0.5 at most. That met our own marks. It had no case like this one, with such a species on this sort of substrate, so these values' errors may be larger. A transition metal's own line in a compound is less sure: r²SCAN missed 6 measured shifts of Ti, Cr, Fe and Co between gases by 0.45 eV on average, or 18% (HSE06 by 0.30 eV). The scale of Hf is set in a metallic crystal, and carries over to other materials less well. On such scales r²SCAN's binding energies of gases were off from measurements by -0.1 to +0.1 eV for Sn, -1.2 to -0.3 eV for Ti, -1.1 to -0.3 eV for Cr, +0.3 to +0.4 eV for Fe and +0.2 to +0.9 eV for Co (at most 0.3%), and no other element was tested. A distance between such a line and another element's has that error too, and shifts between like compounds should be surer. On the molecules by which we chose the PAW files, r²SCAN's shifts differed on average from those of all-electron PySCF, whose whole core relaxes, by 0.04 eV for N (1%; 8 molecules; 0.02 eV in the final-state part alone), 0.05 eV for C (1%; 10 molecules; 0.03 eV in the final-state part alone), 0.04 eV for Hf (2%; 3 molecules; 0.25 eV in the final-state part alone) and 0.03 eV for O (2%; 8 molecules; 0.05 eV in the final-state part alone). In tests on a few insulators and semiconductors, a line moved by 0.03 eV on average and 0.16 at most with the holes twice as far apart, at the same coverage (21 holes, in PBEsol); by 0.03 eV on average and 0.10 at most with a thicker slab (9 holes, in PBEsol); by 0.01 eV on average and 0.08 at most with a finer k-mesh (15 holes, in PBEsol); by 0.03 eV on average and 0.13 at most with a cutoff of 600 eV and exact projectors (9 holes, in r²SCAN). Between our thin slabs of one compound, the distance of the substrate's own lines from each other varies by up to about 0.4 eV (0.7 in SrTiO₃). No shift of a surface species from a free molecule was checked against measurements, and such a one also has the error of the face's vacuum level. The lines are for this coverage, and include the field of the species in the other cells. In three PBEsol tests outside metals, a quarter of the coverage moved a line by 0.14 to 0.37 eV, or 14 to 27% of the species' change to the vacuum level. A line also depends on its structure: bonds 0.02 Å shorter moved one molecule's Hf 4f by 0.22 eV.", "substrate": {"about": "Its own lines are of a hole on one atom near the clean slab's middle, which is only 5 Å under its outermost atoms, moved by their initial-state shifts to the mean of that element's atoms there.", "binding_energy_eV": {"Hf 4f7/2": {"r²SCAN": 21.33, "HSE06": 21.31, "PBEsol": 20.97}, "O 1s": {"r²SCAN": 535.2, "HSE06": 535.2, "PBEsol": 535.35}}, "standard_deviation_of_those_atoms'_levels_in_r²SCAN_eV": {"Hf": 0.05, "O": 0.21}, "electronic_permittivity_in_the_slab's_middle_in_r²SCAN": 4.5, "change_of_the_vacuum_level_from_the_clean_face's_in_r²SCAN_eV": -0.53}, "lines": [{"line": "N 1s", "atom": "N1", "which_is": "N in HNEt2, bonded to H and 2 C, and to Hf of the surface", "atoms_like_it_with_itself": 1, "bond_lengths_ang": {"H": [1.03], "C": [1.49, 1.49], "surface Hf": [2.44]}, "hydrogen_bonds": ["donated to O, 1.91 Å from the H"], "height_over_the_clean_face's_outermost_heavy_atom_ang": 0.8, "binding_energy_eV": {"r²SCAN": 404.3, "HSE06": 404.38, "PBEsol": 404.37}, "shifts": [{"from": "free HNEt2's N bonded to H and 2 C", "eV": {"r²SCAN": -0.14, "HSE06": -0.09, "PBEsol": -0.17}, "initial-state_part_in_r²SCAN_eV": 1.49, "final-state_part_in_r²SCAN_eV": -1.63}], "in_r²SCAN": {"bader_charge_without_and_with_the_hole_e": [-1.22, -1.22], "species'_gain_of_bader_electrons_with_the_hole": 0.19, "correction_for_the_hole's_images_already_included_eV": 2.69}}, {"line": "C 1s", "atom": "C2", "which_is": "C in HNEt2, bonded to 2 H, N and C", "atoms_like_it_with_itself": 2, "bond_lengths_ang": {"H": [1.09, 1.1], "N": [1.49], "C": [1.52]}, "height_over_the_clean_face's_outermost_heavy_atom_ang": 1.5, "binding_energy_eV": {"r²SCAN": 290.72, "HSE06": 290.77, "PBEsol": 290.7}, "shifts": [{"from": "free HNEt2's C bonded to 2 H, N and C", "eV": {"r²SCAN": -0.53, "HSE06": -0.5, "PBEsol": -0.59}, "initial-state_part_in_r²SCAN_eV": 0.68, "final-state_part_in_r²SCAN_eV": -1.21}], "in_r²SCAN": {"bader_charge_without_and_with_the_hole_e": [0.36, -0.77], "species'_gain_of_bader_electrons_with_the_hole": 0.13, "correction_for_the_hole's_images_already_included_eV": 2.78}}, {"line": "C 1s", "atom": "C3", "which_is": "C in HNEt2, bonded to 3 H and C", "atoms_like_it_with_itself": 2, "bond_lengths_ang": {"H": [1.09, 1.09, 1.09], "C": [1.52]}, "height_over_the_clean_face's_outermost_heavy_atom_ang": 1.4, "binding_energy_eV": {"r²SCAN": 289.68, "HSE06": 289.7, "PBEsol": 289.65}, "shifts": [{"from": "free HNEt2's C bonded to 3 H and C", "eV": {"r²SCAN": -0.86, "HSE06": -0.85, "PBEsol": -0.93}, "initial-state_part_in_r²SCAN_eV": 0.35, "final-state_part_in_r²SCAN_eV": -1.21}], "in_r²SCAN": {"bader_charge_without_and_with_the_hole_e": [0.04, -1.11], "species'_gain_of_bader_electrons_with_the_hole": 0.1, "range_of_the_like_atoms'_initial-state_shifts_from_this_one_eV": [0.0, 0.23], "correction_for_the_hole's_images_already_included_eV": 2.77}}, {"line": "Hf 4f7/2", "atom": "Hf4", "which_is": "surface Hf bonded to 6 O, and to N of the species", "atoms_like_it_with_itself": 1, "bond_lengths_ang": {"O": [2.07, 2.09, 2.15, 2.17, 2.19, 2.22], "species N": [2.44]}, "height_over_the_clean_face's_outermost_heavy_atom_ang": -1.5, "binding_energy_eV": {"r²SCAN": 21.49, "HSE06": 21.49, "PBEsol": 21.12}, "shifts": [{"from": "the substrate's own line", "eV": {"r²SCAN": 0.16, "HSE06": 0.19, "PBEsol": 0.15}, "initial-state_part_in_r²SCAN_eV": 0.11, "final-state_part_in_r²SCAN_eV": 0.05}], "in_r²SCAN": {"bader_charge_without_and_with_the_hole_e": [2.66, 2.78], "correction_for_the_hole's_images_already_included_eV": 2.37}}], "agreement_of_the_functionals": {"shifts_whose_sign_they_agree_on": 3, "shifts_whose_sign_they_disagree_on": 0, "other_shifts_within_0.1_eV_of_zero_in_one_or_more": 1, "their_mean_span": "0.07 eV, or 17% of the shifts' mean size"}, "clean_face's_top_atoms'_binding_energies_in_r²SCAN_eV": ["Hf bonded to 7 O, 1.9 Å deep: 21.28", "Hf bonded to 7 O, 2.2 Å deep: 21.59", "Hf bonded to 6 O, 1.9 Å deep: 21.52"], "structure": {"about": "In Å, with z along the outward normal. The atoms with lines are numbered, and the rest of the species and the slab's nearest atoms follow.", "cell_ang": [[11.87, 0.0, 0.0], [-4.945, 11.033, 0.0], [0.0, 0.0, 24.0]], "atoms": ["N1 0.00 0.00 0.00", "C2 -0.46 1.23 0.70", "C3 0.87 -2.29 0.60", "Hf4 0.69 0.24 -2.33", "C 0.68 2.19 0.99", "C 0.84 -0.81 0.93", "H 1.35 1.82 1.77", "H 1.30 2.36 0.11", "H 0.28 3.15 1.33", "H -0.94 0.93 1.64", "H -1.20 1.71 0.08", "H -0.85 -0.57 -0.16", "H 0.43 -0.68 1.94", "H 1.85 -0.41 0.93", "H 1.36 -2.83 1.41", "H -0.14 -2.69 0.50", "H 1.43 -2.48 -0.32", "O -2.39 -1.54 -0.73", "O 1.96 1.83 -2.71", "O 1.69 -0.69 -3.91", "O 2.50 -0.53 -1.45", "O -1.08 0.30 -3.58", "O -0.23 -1.74 -2.25", "O -0.39 2.15 -2.00", "H 3.01 0.21 -1.04", "O 2.22 -3.16 -2.54", "H -3.21 -1.26 -0.30", "O 3.72 1.77 -0.77", "H -2.69 3.89 -1.04", "O -3.21 3.14 -1.43", "Hf 0.20 -3.73 -2.73", "Hf -2.27 -1.31 -2.76", "H -1.11 5.39 -0.29", "Hf 0.86 3.66 -2.73", "Hf -2.17 2.12 -3.05", "H 4.55 1.74 -0.29", "Hf 3.43 -1.56 -3.04", "O -1.92 5.44 -0.80", "O 2.88 4.21 -2.53"]}, "run_times": ["the ground state of a slab in VASP, in PBEsol and then r²SCAN and then HSE06, with its answer to a field (142 atoms): 2,779 s on 16 vCPUs (Intel Xeon).", "a core hole of a slab in VASP, in PBEsol and then r²SCAN and then HSE06, 4 runs (142 atoms): 1,966 to 2,713 s each on 16 vCPUs (AMD EPYC, Intel Xeon)."]}